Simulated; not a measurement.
{"formula": "AgTi2S4", "space_group": "Fd-3m", "property": "magnetocrystalline anisotropy and orbital moments", "method": {"name": "r²SCAN with spin–orbit coupling, by second variation with a local stand-in for r²SCAN's exchange–correlation kernel in the spins' response", "program": "dft", "known_error": "We haven't tested its orbital moments against measurements."}, "notes": ["Orbital moments are means over a site's atoms, within atomic spheres, in second variation, and positive where parallel to the atom's spin.", "The finest k-mesh has 125 points, with 153 empty bands and a smearing of 0.1 eV.", "The remaining notes are on the crystal's structure and ground state.", "Without a U, r²SCAN can turn an insulating sulfide or selenide with moments into a metal, as r²SCAN did GaV₄S₈ in our tests, though most such metals had no gap in HSE06 either."], "caution": "The crystal's structure or ground state is in some doubt; see the notes after the results.", "values": {"anisotropy_constant_MJ_per_m3": null, "spin_magnetisation_T": 0.08, "orbital_moments_μB": {"spins along a": {"Ti": -0.007}}}, "structure": {"origin_choice": 2, "cell": {"a": 10.309}, "sites": [["Ag", "8a", 0.125, 0.125, 0.125], ["Ti", "16d", 0.5, 0.5, 0.5], ["S", "32e", 0.2615, 0.2615, 0.2615]], "relaxed_in": "r²SCAN", "starting_structure": "a calculated one, made by putting other elements into a structure from the Materials Project or the Crystallography Open Database and relaxing it with the learned potential PET-OMat"}, "ground_state": {"method": "r²SCAN", "program": "dft", "energy_above_hull_meV_per_atom": 23, "magnetic_order": "ferromagnetic"}, "notes_on_the_results": {"notes": ["Spin–orbit coupling is added to the collinear state by second variation. In r²SCAN the spin moments within atomic spheres are Ti 0.39 μB.", "The crystal and its order are cubic, so to second order in the coupling no direction is favoured. The fourth-order constant that is left isn't calculated. In a metal it is usually some hundredths of a MJ/m³, but can be much more where an atom has a large orbital moment.", "The remaining notes are on the crystal's structure and ground state.", "DFT often gives a metal weak moments that the real one lacks, so this one's may not be real."]}, "run_times": {"this_property": ["r²SCAN single point with force-theorem magnetic anisotropy (14 atoms, 5×5×5 k-mesh, spin-polarised): 44 s on 4 vCPUs (AMD EPYC)."]}}